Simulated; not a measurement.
{"series": "Ions by the loss of H from MH(OH)2, in the gas", "what_changes": "the central atom, M", "about": "These values are gathered from the members' own records, and the series may have further members that aren't given here. A pair of members is compared in the methods that have both. The methods disagree on it if two put it in opposite orders, each by more than any stated margin, and it's otherwise too close to tell if one is within that margin. Signs are counted likewise. A percentage is null where the mean size is within the margin. Agreement between methods doesn't show that they're right.", "quantities": [{"quantity": "the threshold at 0 K of dissociative attachment, with the electron on what is lost, in eV", "methods_and_checks": ["A threshold is the least energy that an electron has to bring for the parts at rest, with no barrier or resonance calculated, and a negative one means that the step gives out energy. Single points in PySCF, in a triple-zeta basis with diffuse functions (quadruple zeta for CCSD(T)), on ωB97X-D3(BJ) structures, with a shared spin–orbit shift and, unless the value is vertical, zero-point energy. A member may never have been made. Each ion has the lowest form that any start reached. Other isomers weren't searched for, and may lie lower. Thresholds of attachment aren't checked against measurements."], "members": [{"member": "e⁻ + BH(OH)2 → B(OH)2 + H⁻", "ωB97M-V": 3.79, "PBE0-D3(BJ)": 3.74, "r²SCAN-D4": 3.61, "B2GP-PLYP-D3(BJ)": 3.94, "CCSD(T)": 3.8}, {"member": "e⁻ + AlH(OH)2 → Al(OH)2 + H⁻", "ωB97M-V": 2.96, "PBE0-D3(BJ)": 2.86, "r²SCAN-D4": 2.78, "B2GP-PLYP-D3(BJ)": 3.07, "CCSD(T)": 2.95}, {"member": "e⁻ + GaH(OH)2 → Ga(OH)2 + H⁻", "ωB97M-V": 2.61, "PBE0-D3(BJ)": 2.64, "r²SCAN-D4": 2.56, "B2GP-PLYP-D3(BJ)": 2.81, "CCSD(T)": 2.71}, {"member": "e⁻ + InH(OH)2 → In(OH)2 + H⁻", "ωB97M-V": 2.17, "PBE0-D3(BJ)": 2.16, "r²SCAN-D4": 2.06, "B2GP-PLYP-D3(BJ)": 2.29, "CCSD(T)": 2.21}, {"member": "e⁻ + SiH(OH)2 → Si(OH)2 + H⁻", "ωB97M-V": 0.79, "PBE0-D3(BJ)": 1.21, "r²SCAN-D4": 1.27, "B2GP-PLYP-D3(BJ)": 1.2, "CCSD(T)": 0.98}, {"member": "e⁻ + GeH(OH)2 → Ge(OH)2 + H⁻", "ωB97M-V": 0.24, "PBE0-D3(BJ)": 0.52, "r²SCAN-D4": 0.52, "B2GP-PLYP-D3(BJ)": 0.51, "CCSD(T)": 0.34}, {"member": "e⁻ + SnH(OH)2 → Sn(OH)2 + H⁻", "ωB97M-V": 0.15, "PBE0-D3(BJ)": 0.34, "r²SCAN-D4": 0.34, "B2GP-PLYP-D3(BJ)": 0.26, "CCSD(T)": 0.15}], "agreement": {"margin": 0.05, "all methods": {"on_each_member's_sign": {"agree": 7, "disagree": 0}, "on_each_pair's_order": {"agree": 21, "disagree": 0}}, "PBE0-D3(BJ) against ωB97M-V": {"on_each_member's_sign": {"agree": 7, "disagree": 0}, "on_each_pair's_order": {"agree": 21, "disagree": 0}, "mean_difference": 0.109, "mean_absolute_difference_as_percent_of_the_mean_size": 8.5, "mean_absolute_difference_in_changes_between_members_as_percent_of_their_mean_size": 13.3}, "r²SCAN-D4 against ωB97M-V": {"on_each_member's_sign": {"agree": 7, "disagree": 0}, "on_each_pair's_order": {"agree": 21, "disagree": 0}, "mean_difference": 0.0614, "mean_absolute_difference_as_percent_of_the_mean_size": 11.6, "mean_absolute_difference_in_changes_between_members_as_percent_of_their_mean_size": 17.6}, "B2GP-PLYP-D3(BJ) against ωB97M-V": {"on_each_member's_sign": {"agree": 7, "disagree": 0}, "on_each_pair's_order": {"agree": 21, "disagree": 0}, "mean_difference": 0.196, "mean_absolute_difference_as_percent_of_the_mean_size": 10.8, "mean_absolute_difference_in_changes_between_members_as_percent_of_their_mean_size": 7.2}, "CCSD(T) against ωB97M-V": {"on_each_member's_sign": {"agree": 7, "disagree": 0}, "on_each_pair's_order": {"agree": 21, "disagree": 0}, "mean_difference": 0.0614, "mean_absolute_difference_as_percent_of_the_mean_size": 3.5, "mean_absolute_difference_in_changes_between_members_as_percent_of_their_mean_size": 4.9}}}, {"quantity": "the threshold at 0 K of dissociative ionisation, in eV", "methods_and_checks": ["A threshold is the least energy that an electron has to bring for the parts at rest, with no barrier or resonance calculated, and a negative one means that the step gives out energy. Single points in PySCF, in a triple-zeta basis with diffuse functions (quadruple zeta for CCSD(T)), on ωB97X-D3(BJ) structures, with a shared spin–orbit shift and, unless the value is vertical, zero-point energy. A member may never have been made. Each ion has the lowest form that any start reached. Other isomers weren't searched for, and may lie lower. The check that follows covers only the members that are marked as within it. On 16 measured thresholds of dissociative ionisation (of halomethanes, three hydrides and three carbonyls), ωB97M-V is off by a mean of 0.25 eV (2.1%), which passes the limit of 3% that was set beforehand, as do its trends."], "members": [{"member": "e⁻ + BH(OH)2 → B(OH)2⁺ + H + 2 e⁻", "ωB97M-V": 11.19, "PBE0-D3(BJ)": 11.18, "r²SCAN-D4": 11.2, "B2GP-PLYP-D3(BJ)": 11.19, "CCSD(T)": 11.34}, {"member": "e⁻ + AlH(OH)2 → Al(OH)2⁺ + H + 2 e⁻", "note": "Al(OH)2⁺ keeps 2 imaginary modes, of up to 89i cm⁻¹, which pushing the atoms that way didn't remove.", "ωB97M-V": 10.87, "PBE0-D3(BJ)": 10.83, "r²SCAN-D4": 10.87, "B2GP-PLYP-D3(BJ)": 10.81, "CCSD(T)": 10.92}, {"member": "e⁻ + GaH(OH)2 → Ga(OH)2⁺ + H + 2 e⁻", "ωB97M-V": 11.14, "PBE0-D3(BJ)": 11.03, "r²SCAN-D4": 11.15, "B2GP-PLYP-D3(BJ)": 11.06, "CCSD(T)": 11.2}, {"member": "e⁻ + InH(OH)2 → In(OH)2⁺ + H + 2 e⁻", "ωB97M-V": 10.62, "PBE0-D3(BJ)": 10.46, "r²SCAN-D4": 10.55, "B2GP-PLYP-D3(BJ)": 10.51, "CCSD(T)": 10.64}, {"member": "e⁻ + SiH(OH)2 → Si(OH)2⁺ + H + 2 e⁻", "ωB97M-V": 10.67, "PBE0-D3(BJ)": 10.74, "r²SCAN-D4": 10.74, "B2GP-PLYP-D3(BJ)": 10.7, "CCSD(T)": 10.84}, {"member": "e⁻ + GeH(OH)2 → Ge(OH)2⁺ + H + 2 e⁻", "ωB97M-V": 10.72, "PBE0-D3(BJ)": 10.68, "r²SCAN-D4": 10.72, "B2GP-PLYP-D3(BJ)": 10.7, "CCSD(T)": 10.84}, {"member": "e⁻ + SnH(OH)2 → Sn(OH)2⁺ + H + 2 e⁻", "ωB97M-V": 10.38, "PBE0-D3(BJ)": 10.25, "r²SCAN-D4": 10.28, "B2GP-PLYP-D3(BJ)": 10.27, "CCSD(T)": 10.43}], "agreement": {"margin": 0.05, "all methods": {"on_each_member's_sign": {"agree": 7, "disagree": 0}, "on_each_pair's_order": {"agree": 18, "disagree": 0, "too_close_to_tell": 3}}, "PBE0-D3(BJ) against ωB97M-V": {"on_each_member's_sign": {"agree": 7, "disagree": 0}, "on_each_pair's_order": {"agree": 18, "disagree": 0, "too_close_to_tell": 3}, "mean_difference": -0.06, "mean_absolute_difference_as_percent_of_the_mean_size": 0.7, "mean_absolute_difference_in_changes_between_members_as_percent_of_their_mean_size": 27.2}, "r²SCAN-D4 against ωB97M-V": {"on_each_member's_sign": {"agree": 7, "disagree": 0}, "on_each_pair's_order": {"agree": 18, "disagree": 0, "too_close_to_tell": 3}, "mean_difference": -0.0114, "mean_absolute_difference_as_percent_of_the_mean_size": 0.3, "mean_absolute_difference_in_changes_between_members_as_percent_of_their_mean_size": 18.5}, "B2GP-PLYP-D3(BJ) against ωB97M-V": {"on_each_member's_sign": {"agree": 7, "disagree": 0}, "on_each_pair's_order": {"agree": 18, "disagree": 0, "too_close_to_tell": 3}, "mean_difference": -0.05, "mean_absolute_difference_as_percent_of_the_mean_size": 0.5, "mean_absolute_difference_in_changes_between_members_as_percent_of_their_mean_size": 19.1}, "CCSD(T) against ωB97M-V": {"on_each_member's_sign": {"agree": 7, "disagree": 0}, "on_each_pair's_order": {"agree": 18, "disagree": 0, "too_close_to_tell": 3}, "mean_difference": 0.0886, "mean_absolute_difference_as_percent_of_the_mean_size": 0.8, "mean_absolute_difference_in_changes_between_members_as_percent_of_their_mean_size": 19.6}}}, {"quantity": "the threshold at 0 K of dissociative attachment, with the electron on what remains, in eV", "methods_and_checks": ["A threshold is the least energy that an electron has to bring for the parts at rest, with no barrier or resonance calculated, and a negative one means that the step gives out energy. Single points in PySCF, in a triple-zeta basis with diffuse functions (quadruple zeta for CCSD(T)), on ωB97X-D3(BJ) structures, with a shared spin–orbit shift and, unless the value is vertical, zero-point energy. A member may never have been made. Each ion has the lowest form that any start reached. Other isomers weren't searched for, and may lie lower. Thresholds of attachment aren't checked against measurements."], "members": [{"member": "e⁻ + BH(OH)2 → B(OH)2⁻ + H", "ωB97M-V": 3.99, "PBE0-D3(BJ)": 3.99, "r²SCAN-D4": 4.01, "B2GP-PLYP-D3(BJ)": 4.05, "CCSD(T)": 3.96}, {"member": "e⁻ + AlH(OH)2 → Al(OH)2⁻ + H", "ωB97M-V": 2.23, "PBE0-D3(BJ)": 2.12, "r²SCAN-D4": 2.24, "B2GP-PLYP-D3(BJ)": 2.25, "CCSD(T)": 2.21}, {"member": "e⁻ + GaH(OH)2 → Ga(OH)2⁻ + H", "ωB97M-V": 1.28, "PBE0-D3(BJ)": 1.28, "r²SCAN-D4": 1.3, "B2GP-PLYP-D3(BJ)": 1.3, "CCSD(T)": 1.34}, {"member": "e⁻ + InH(OH)2 → In(OH)2⁻ + H", "ωB97M-V": 0.53, "PBE0-D3(BJ)": 0.47, "r²SCAN-D4": 0.47, "B2GP-PLYP-D3(BJ)": 0.38, "CCSD(T)": 0.47}, {"member": "e⁻ + GeH(OH)2 → Ge(OH)2⁻ + H", "ωB97M-V": 0.97, "PBE0-D3(BJ)": 0.96, "r²SCAN-D4": 1.02, "B2GP-PLYP-D3(BJ)": 0.98, "CCSD(T)": 1.01}, {"member": "e⁻ + SnH(OH)2 → Sn(OH)2⁻ + H", "ωB97M-V": 0.4, "PBE0-D3(BJ)": 0.35, "r²SCAN-D4": 0.41, "B2GP-PLYP-D3(BJ)": 0.29, "CCSD(T)": 0.34}], "agreement": {"margin": 0.05, "all methods": {"on_each_member's_sign": {"agree": 6, "disagree": 0}, "on_each_pair's_order": {"agree": 15, "disagree": 0}}, "PBE0-D3(BJ) against ωB97M-V": {"on_each_member's_sign": {"agree": 6, "disagree": 0}, "on_each_pair's_order": {"agree": 15, "disagree": 0}, "mean_difference": -0.0383, "mean_absolute_difference_as_percent_of_the_mean_size": 2.4, "mean_absolute_difference_in_changes_between_members_as_percent_of_their_mean_size": 3.3}, "r²SCAN-D4 against ωB97M-V": {"on_each_member's_sign": {"agree": 6, "disagree": 0}, "on_each_pair's_order": {"agree": 15, "disagree": 0}, "mean_difference": 0.00833, "mean_absolute_difference_as_percent_of_the_mean_size": 1.8, "mean_absolute_difference_in_changes_between_members_as_percent_of_their_mean_size": 2.5}, "B2GP-PLYP-D3(BJ) against ωB97M-V": {"on_each_member's_sign": {"agree": 6, "disagree": 0}, "on_each_pair's_order": {"agree": 15, "disagree": 0}, "mean_difference": -0.025, "mean_absolute_difference_as_percent_of_the_mean_size": 3.9, "mean_absolute_difference_in_changes_between_members_as_percent_of_their_mean_size": 6.2}, "CCSD(T) against ωB97M-V": {"on_each_member's_sign": {"agree": 6, "disagree": 0}, "on_each_pair's_order": {"agree": 15, "disagree": 0}, "mean_difference": -0.0117, "mean_absolute_difference_as_percent_of_the_mean_size": 2.9, "mean_absolute_difference_in_changes_between_members_as_percent_of_their_mean_size": 3.9}}}]}